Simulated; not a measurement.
{"formula": "Na2BeB2O5", "space_group": "C2/c", "property": "relaxed structure and formation energy", "method": {"name": "r²SCAN", "program": "dft", "known_error": "On oxides and halides in our tests, it missed measured formation enthalpies by 0.07 eV per atom and volumes by 1% on average. Its competing phases and elements may have used one too. Put on one zero, their energies agreed within 0.13 meV per atom in nine of ten, but about one magnetic run in fifty ended in another state."}, "notes": ["A learned potential took the relaxation's first steps, and DFT finished it. No distortion of lower symmetry was looked for, except any that an order of spins or orbitals brings, so the crystal may be unstable against one.", "The hull is built from a list of measured and predicted phases of these elements, in the same method. Most of those were relaxed by a learned potential and then loosely by DFT, which in a few left the potential's cell as it was.", "A label such as O1 counts that element's sites, in the structure's order.", "The formation energy is relative to bcc Na, hcp Be, α-rhombohedral B and O₂ molecules.", "Our list of phases has no other structure of this formula, so none was compared.", "The gap in r²SCAN is typically 20 to 30% too narrow, by our tests."], "structure": {"cell": {"a": 5.782, "b": 8.143, "c": 8.868, "beta": 100.28}, "sites": [["Na", "8f", 0.0148, 0.1948, 0.0749], ["Be", "4e", 0, 0.7904, 0.25], ["B", "8f", 0.1652, 0.4928, 0.6768], ["O", "4e", 0, 0.4267, 0.25], ["O", "8f", 0.1559, 0.3277, 0.6588], ["O", "8f", 0.1697, 0.0888, 0.8722]], "relaxed_in": "r²SCAN", "before_relaxation": {"source": "a measured one from the Crystallography Open Database", "space_group": "C2/c", "cell": {"a": 5.812, "b": 8.167, "c": 8.983, "beta": 99.67}, "sites": [["Na", "8f", 0.0139, 0.1936, 0.0739], ["Be", "4e", 0, 0.79, 0.25], ["B", "8f", 0.1656, 0.4932, 0.6775], ["O", "4e", 0, 0.4262, 0.25], ["O", "8f", 0.1557, 0.3288, 0.6585], ["O", "8f", 0.1686, 0.0893, 0.8706]]}}, "values": {"formation_energy_eV_per_atom": -2.558, "energy_above_hull_meV_per_atom": 0, "cohesive_energy_eV_per_atom": 5.81, "band_gap_eV": 5.62, "gap_is_direct": false, "least_direct_gap_eV": 5.67, "density_g_per_cm3": 2.53, "volume_Å3_per_atom": 10.27, "magnetic_order": "none", "dimensions_of_bonding": 3, "is_polar": false, "nearest_neighbours_Å": {"B–O": 1.35, "Be–O": 1.63, "Na–O": 2.31}, "neighbours": {"Na": "7 O at 2.31 to 2.76 Å", "Be": "4 O (2 at 1.63 and 2 at 1.65 Å) [BeO₄ tetrahedron]", "B": "3 O (1 at 1.35, 1 at 1.36 and 1 at 1.41 Å)", "O1": "2 B at 1.41 Å (125° apart) and 2 Na at 2.46 Å", "O2": "1 B at 1.35 Å, 1 Be at 1.63 Å and 3 Na (1 at 2.33, 1 at 2.39 and 1 at 2.76 Å)", "O3": "1 B at 1.36 Å, 1 Be at 1.65 Å and 3 Na (1 at 2.31, 1 at 2.52 and 1 at 2.62 Å)"}, "shortest_distances_of_other_pairs_Å": {"Na–B": 2.79, "Na–Be": 2.87, "Na–Na": 3.14}, "lowest_mixture_of_other_formulas": [{"formula": "NaBO2", "space_group": "R-3c", "share_of_atoms": 0.8, "formation_energy_eV_per_atom": -2.435, "structure_is_from": "the Materials Project"}, {"formula": "BeO", "space_group": "P6_3mc", "share_of_atoms": 0.2, "formation_energy_eV_per_atom": -2.978, "structure_is_from": "the Materials Project"}], "energy_above_that_mixture_meV_per_atom": -14}, "measured": ["Measured at 293 K: a = 5.812 Å, b = 8.167 Å, c = 8.983 Å and β = 99.67° (Li and Ye, Acta Crystallographica E, 2007; COD 2214424). The relaxed volume is 2.3% smaller. In the measured cell, the relaxed fractional coordinates put every atom within 0.02 Å of its measured place.", "Measured: volume 10.51 Å³/atom (293 K, diffraction)."], "notes_on_the_results": {"notes": ["Through its 7 O, Na shares a face with 1 Na, edges with 3 Na, 2 Be and 2 B, and corners with 4 Na, 2 Be and 4 B. Through its 4 O, Be shares edges with 4 Na, and corners with 4 Na and 4 B. Through its 3 O, B shares edges with 2 Na, and corners with 4 Na, 2 Be and 1 B (B–O–B 125°).", "The relaxed crystal is itself among the listed phases, one from the Materials Project, and the Materials Project or the COD lists a sample in its space group.", "No moments survive from a start with parallel spins.", "The band gap is indirect, from a point near k = (0.16, 0, 0.43) to Γ. The least direct gap lies at Γ. Here k is in the reciprocal axes of the conventional cell."]}, "run_times": {"relaxation_and_ground_state": ["r²SCAN single point (20 atoms, 42 k-points, spin-polarised): 13 s on 4 vCPUs (AMD EPYC).", "r²SCAN single point (20 atoms, 216 k-points): 8 s on 16 vCPUs (AMD EPYC).", "r²SCAN relaxation (20 atoms, 42 k-points, 7 steps): 7 s on 16 vCPUs (AMD EPYC).", "r²SCAN single point with band energies (20 atoms, 42 k-points, bands at 106 k-points): 10 s on 16 vCPUs (AMD EPYC).", "r²SCAN single point with band energies (20 atoms, 42 k-points, bands at 16 k-points): 10 s on 4 vCPUs (AMD EPYC).", "Together these used 8.2 vCPU-minutes."]}}